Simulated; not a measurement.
{"formula": "SrY4Zn5", "space_group": "P4/mmm", "property": "electric field gradients and quadrupole couplings", "method": {"name": "r²SCAN", "program": "dft", "known_error": "In our tests on 74 crystals, 83 quadrupole couplings of various elements lay typically 10% from the measured ones, and within 25% four times in five, though small ones can be far off."}, "notes": ["The gradients are for atoms at rest. Vzz is the tensor's principal value of largest size. A coupling is the size of eQVzz/h, for the isotope's tabulated quadrupole moment Q (Stone, IAEA, INDC(NDS)-0833, 2021). A site's number counts its element's sites in the structure's order."], "caution": "Some of these results are doubtful; see the notes after them.", "values": {"sites": {"Sr": {"Vzz_1e21_V_per_m2": -5.95, "asymmetry": 0.0, "isotope": "87Sr", "quadrupole_coupling_size_MHz": 43.9, "highest_NQR_line_MHz": 7.32}, "Y1": {"Vzz_1e21_V_per_m2": 2.84, "asymmetry": 0.0}, "Y2": {"Vzz_1e21_V_per_m2": 0.66, "asymmetry": 0.0}, "Zn1": {"Vzz_1e21_V_per_m2": 0.47, "asymmetry": 0.0, "Vzz_axis": "along c", "isotope": "67Zn", "quadrupole_coupling_size_MHz": 1.39, "highest_NQR_line_MHz": 0.417}, "Zn2": {"Vzz_1e21_V_per_m2": -0.31, "asymmetry": 0.0, "Vzz_axis": "along c (towards a neighbouring Zn)", "isotope": "67Zn", "quadrupole_coupling_size_MHz": 0.913, "highest_NQR_line_MHz": 0.274}, "Zn3": {"Vzz_1e21_V_per_m2": -0.08, "asymmetry": 0.0, "Vzz_axis": "along c (towards a neighbouring Zn)", "isotope": "67Zn", "quadrupole_coupling_size_MHz": 0.248, "highest_NQR_line_MHz": 0.074}}}, "structure": {"cell": {"a": 3.617, "c": 18.152}, "sites": [["Sr", "1a", 0, 0, 0], ["Y", "2g", 0, 0, 0.2092], ["Y", "2g", 0, 0, 0.403], ["Zn", "1d", 0.5, 0.5, 0.5], ["Zn", "2h", 0.5, 0.5, 0.1206], ["Zn", "2h", 0.5, 0.5, 0.3051]], "relaxed_in": "r²SCAN", "starting_structure": "a calculated one from the Alexandria database"}, "ground_state": {"method": "r²SCAN", "program": "dft", "energy_above_hull_meV_per_atom": 30, "magnetic_order": "none"}, "notes_on_the_results": {"notes": ["At Zn2, a coarser mesh of k-points changes the gradient by 14%.", "At Sr, Y1 and Y2, a coarser mesh of k-points may change the gradient by up to a quarter, or by 0.04 × 10²¹ V/m² where it is small."]}, "run_times": {"this_property": ["r²SCAN single point with electric field gradients, 2 runs (10 atoms): 13 s (784 k-points) and 20 s (1,734 k-points) on 16 vCPUs."]}}